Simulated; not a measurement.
{"material": "ScRh₃ on O-terminated diamond(001)", "family": "contacts to diamond", "design": {"semiconductor": "diamond", "face": "(001)", "contact": "ScRh3", "termination": "O"}, "name": "ScRh₃ on O-terminated diamond(001)", "semiconductor": "diamond", "semiconductor_face": "(001)", "contact": "ScRh3", "contact_structure": "relaxed from COD 2310176", "contact_space_group": "Pm-3m", "spin": "none, so any magnetic order is left out", "terminating_element": "O", "segregated_element": null, "method": "Periodic cells of alternating semiconductor and contact, each with two interfaces and its own orientation of the contact, which takes the strain. The learned potential PET-MAD chose each cell's endings and arrangement. Our DFT code then relaxed all but the semiconductor's middle in r²SCAN (PAW, 480 eV). A barrier joins r²SCAN's Fermi level to the bulk's HSE06 band edges through the electrostatic potential in that middle, with spin–orbit coupling in the valence edge. It and the interface energy are means of the cell's two interfaces. The interface energy is against the bulk semiconductor and the strained contact, whose strain energy is the learned potential's, at the chemical potentials given, which are in the middle of any range that is left free, and against the pure element for any added atoms. That with no reservoir has each cell at the potentials that favour it least, of those that the two crystals allow. A relaxation has settled once its forces are under 0.12 eV/Å and the next step promises under 0.03 eV, or once they are under 0.35 eV/Å and two steps have gained under 0.03 eV.", "check_against_measurements": {"summary": "This method failed its comparison with measurements on such contacts. Against published hole barriers of 38 contacts on bare or terminated diamond, it was 0.62 eV off (root mean square), and 0.31 eV too high on average. The difference between two contacts or terminations was 0.66 eV off, which ties with the 0.67 eV of predicting none. Compounds and interface energies are unchecked. That comparison came before terminated faces were made to keep their order, and a rerun of most of those cases was no better. The calculated gap is 5.30 eV, against a measured 5.47 (as quoted by Baumann and Nemanich, Journal of Applied Physics 83, 2072, 1998). So these values are this method's, and aren't known to be a real contact's.", "properties": {}}, "notes": ["with one cell, the barrier is that of the arrangement found, and another search could give a different one", "the interface energy includes the added atoms' binding, against their own gas or crystal, so it can be negative", "every interface is clean and at 0 K; the search lets the outer 3 to 4 Å of each crystal mix, which for a reactive metal can take up most or all of the contact, as that may be only 11 Å thick", "the search is short and can miss the lowest arrangement, and the barriers have no image lowering or band bending", "the k-mesh is shifted to leave out the zone's centre, so states at a band's very edge aren't sampled; a negative barrier means that the Fermi level lies in the band, and its size is rough", "VASP supplied the band edges' small steps from the k-mesh to the true extrema, and the spin–orbit shift", "each face has one terminating atom for each of its outer atoms, and the search favoured arrangements that keep that layer on it under the contact"], "electron_barrier_eV": 3.29, "hole_barrier_eV": 2.01, "hse06_band_gap_eV": 5.3, "interface_energy_J_per_m2": -3.62, "interface_energy_with_no_reservoir_J_per_m2": -2.96, "values_are": "means over the cells", "cells_without_a_result": 0, "barrier_standard_error_eV": 0.52, "barrier_standard_error_is": "from the 0.52 eV by which such a contact's cells usually scatter", "chemical_potentials_against_the_elements_eV": {"C": 0.0, "Sc": -1.31, "Rh": -0.44}, "cells": [{"contact_face": "(100)", "contact_strains_percent": [2.2, 2.2], "area_angstrom2": 31.7, "formula": "C110O10Rh18Sc8", "electron_barrier_eV": 3.29, "hole_barrier_eV": 2.01, "interface_energy_J_per_m2": -3.62, "k_mesh": [6, 6, 1], "largest_force_eV_per_angstrom": 0.339, "relaxation_settled": true, "thickest_mixed_layer_angstrom": 0.0, "contact_atoms": 26, "contact_atoms_over_3.6_angstrom_from_the_semiconductors": 20, "structure_from_the_learned_potential": {"lattice_angstrom": [[2.518, 5.035, 0.0], [-5.035, 2.518, 0.0], [-2.535, -0.552, 35.421]], "species": ["Rh", "Rh", "Rh", "Rh", "Rh", "Sc", "Sc", "O", "O", "O", "O", "O", "C", "C", "C", "C", "C", "C", "C", "C", "C", "C", "C", "C", "C", "C", "C", "C", "C", "C", "C", "C", "C", "C", "C", "C", "C", "C", "C", "C", "C", "C", "C", "C", "C", "C", "C", "C", "C", "C", "C", "C", "C", "C", "C", "C", "C", "C", "C", "C", "C", "C", "C", "C", "C", "C", "C", "C", "C", "C", "C", "C", "C", "C", "C", "C", "C", "C", "C", "C", "C", "C", "C", "C", "C", "C", "C", "C", "C", "C", "C", "C", "C", "C", "C", "C", "C", "C", "C", "C", "C", "C", "C", "C", "C", "C", "C", "C", "C", "C", "C", "C", "C", "C", "C", "C", "C", "C", "C", "C", "C", "C", "O", "O", "O", "O", "O", "Sc", "Sc", "Rh", "Rh", "Rh", "Rh", "Rh", "Sc", "Sc", "Rh", "Rh", "Rh", "Rh", "Rh", "Rh", "Sc", "Sc", "Rh", "Rh"], "cartesian_positions_angstrom": [[-3.04, 1.534, -13.503], [-1.791, 4.04, -13.489], [-0.519, 0.383, -13.441], [0.632, 2.754, -13.409], [-2.52, 5.96, -11.838], [0.096, 4.84, -11.353], [-2.537, 2.756, -11.234], [-1.33, 1.282, -10.218], [-1.143, 6.32, -10.213], [-1.244, 3.81, -10.138], [1.245, 3.772, -10.137], [-3.856, 3.814, -10.03], [-1.666, 1.271, -8.883], [-0.836, 6.299, -8.863], [0.851, 3.753, -8.842], [-0.835, 3.763, -8.835], [-3.789, 3.78, -8.816], [1.183, 5.033, -8.032], [-3.723, 2.506, -8.03], [-1.176, 5.04, -8.025], [-1.253, 2.513, -8.013], [1.209, 2.517, -8.011], [-2.499, 5.047, -7.172], [2.503, 5.016, -7.176], [-2.495, 2.566, -7.096], [-0.017, 2.464, -7.081], [0.007, 5.042, -7.059], [-2.52, 6.29, -6.263], [-2.512, 3.797, -6.233], [-0.004, 1.23, -6.228], [-2.51, 1.269, -6.207], [-0.008, 3.768, -6.206], [1.26, 3.767, -5.345], [-1.261, 6.299, -5.348], [-1.257, 1.256, -5.331], [-1.263, 3.781, -5.33], [-3.774, 3.772, -5.339], [-3.774, 5.033, -4.452], [1.262, 5.032, -4.45], [-3.774, 2.514, -4.451], [-1.264, 5.037, -4.447], [-1.262, 2.518, -4.445], [0.0, 5.036, -3.561], [-2.518, 2.518, -3.561], [-2.518, 5.036, -3.561], [0.0, 0.0, -3.561], [0.0, 2.518, -3.561], [0.0, 6.294, -2.67], [-2.518, 3.777, -2.67], [-2.518, 6.294, -2.67], [0.0, 1.259, -2.67], [0.0, 3.777, -2.67], [1.259, 3.777, -1.78], [-1.259, 1.259, -1.78], [-1.259, 3.777, -1.78], [-1.259, 6.294, -1.78], [-3.777, 3.777, -1.78], [1.259, 5.036, -0.89], [-1.259, 2.518, -0.89], [-1.259, 5.036, -0.89], [-3.777, 2.518, -0.89], [1.259, 2.518, -0.89], [-2.518, 5.036, 0.0], [0.0, 0.0, 0.0], [0.0, 2.518, 0.0], [0.0, 5.036, 0.0], [-2.518, 2.518, 0.0], [-2.518, 6.294, 0.89], [0.0, 1.259, 0.89], [0.0, 3.777, 0.89], [-2.518, 1.259, 0.89], [-2.518, 3.777, 0.89], [-1.259, 3.777, 1.78], [-1.259, 6.294, 1.78], [-3.777, 3.777, 1.78], [1.259, 3.777, 1.78], [-1.259, 1.259, 1.78], [-1.259, 5.036, 2.67], [-3.777, 2.518, 2.67], [1.259, 2.518, 2.67], [1.259, 5.036, 2.67], [-1.259, 2.518, 2.67], [0.0, 2.518, 3.561], [0.0, 5.036, 3.561], [-2.518, 2.518, 3.561], [-2.518, 5.036, 3.561], [0.0, 0.0, 3.561], [0.01, 3.777, 4.451], [0.002, 1.26, 4.449], [-2.519, 3.776, 4.447], [0.005, 6.292, 4.448], [-2.517, 6.293, 4.448], [-1.257, 3.776, 5.332], [-1.258, 1.265, 5.334], [-3.775, 3.765, 5.341], [1.267, 3.768, 5.344], [-1.257, 6.286, 5.339], [1.261, 5.034, 6.218], [-1.258, 2.523, 6.22], [-3.78, 2.51, 6.231], [-3.772, 5.02, 6.23], [-1.263, 5.033, 6.231], [-0.002, 2.505, 7.094], [-0.002, 5.051, 7.096], [-2.518, 2.54, 7.121], [-2.521, 7.528, 7.12], [-2.513, 5.024, 7.15], [-0.007, 3.773, 7.94], [-2.5, 1.318, 7.983], [-0.014, 1.21, 7.976], [-2.534, 6.268, 8.056], [-2.507, 3.787, 8.074], [1.173, 3.767, 8.881], [-1.252, 1.268, 8.884], [-1.178, 3.79, 8.927], [-3.85, 3.765, 8.935], [-1.214, 6.293, 8.926], [0.903, 5.037, 9.688], [-0.79, 5.052, 9.743], [-3.749, 2.509, 9.754], [0.814, 2.513, 9.749], [-0.831, 2.521, 9.76], [1.46, 5.008, 10.915], [-3.522, 2.52, 10.959], [-3.75, 5.029, 11.024], [-1.126, 5.074, 11.069], [-1.262, 2.54, 11.095], [0.382, 5.948, 12.185], [-2.46, 4.077, 12.199], [0.096, 2.862, 12.748], [-3.046, 6.086, 14.309], [-4.4, 3.422, 14.333], [-0.652, 4.799, 14.4], [-1.923, 2.31, 14.409], [-2.521, 4.18, 16.273], [1.301, 5.399, 16.279], [-1.226, 6.673, 16.301], [0.065, 2.877, 16.193], [-0.585, 4.745, 18.142], [-4.378, 3.549, 18.18], [-3.138, 6.027, 18.187], [-1.828, 2.273, 18.133], [-2.445, 4.123, 20.072], [1.289, 5.424, 20.037], [-1.224, 6.66, 20.024], [-0.001, 2.902, 20.124]]}, "structure_relaxed_in_r2scan": {"lattice_angstrom": [[2.518, 5.035, 0.0], [-5.035, 2.518, 0.0], [-2.648, -0.349, 35.334]], "species": ["Rh", "Rh", "Rh", "Rh", "Rh", "Sc", "Sc", "O", "O", "O", "O", "O", "C", "C", "C", "C", "C", "C", "C", "C", "C", "C", "C", "C", "C", "C", "C", "C", "C", "C", "C", "C", "C", "C", "C", "C", "C", "C", "C", "C", "C", "C", "C", "C", "C", "C", "C", "C", "C", "C", "C", "C", "C", "C", "C", "C", "C", "C", "C", "C", "C", "C", "C", "C", "C", "C", "C", "C", "C", "C", "C", "C", "C", "C", "C", "C", "C", "C", "C", "C", "C", "C", "C", "C", "C", "C", "C", "C", "C", "C", "C", "C", "C", "C", "C", "C", "C", "C", "C", "C", "C", "C", "C", "C", "C", "C", "C", "C", "C", "C", "C", "C", "C", "C", "C", "C", "C", "C", "C", "C", "C", "C", "O", "O", "O", "O", "O", "Sc", "Sc", "Rh", "Rh", "Rh", "Rh", "Rh", "Sc", "Sc", "Rh", "Rh", "Rh", "Rh", "Rh", "Rh", "Sc", "Sc", "Rh", "Rh"], "cartesian_positions_angstrom": [[-3.019, 1.46, -13.483], [-1.673, 3.932, -13.479], [-0.371, 0.394, -13.368], [0.593, 2.631, -13.352], [-2.54, 5.847, -11.855], [0.138, 4.838, -11.379], [-2.52, 2.749, -11.256], [-1.321, 1.292, -10.212], [-1.148, 6.323, -10.223], [-1.229, 3.817, -10.15], [1.256, 3.782, -10.136], [-3.834, 3.827, -10.042], [-1.662, 1.261, -8.886], [-0.843, 6.297, -8.879], [0.84, 3.763, -8.854], [-0.852, 3.768, -8.842], [-3.789, 3.79, -8.828], [1.188, 5.028, -8.028], [-3.73, 2.516, -8.045], [-1.182, 5.041, -8.027], [-1.261, 2.512, -8.022], [1.201, 2.526, -8.019], [-2.509, 5.051, -7.171], [2.504, 5.021, -7.173], [-2.504, 2.564, -7.102], [-0.023, 2.466, -7.091], [0.004, 5.042, -7.059], [-2.521, 6.297, -6.261], [-2.519, 3.798, -6.236], [-0.003, 1.238, -6.229], [-2.511, 1.271, -6.21], [-0.009, 3.764, -6.209], [1.257, 3.768, -5.344], [-1.262, 6.306, -5.344], [-1.257, 1.257, -5.329], [-1.266, 3.778, -5.335], [-3.778, 3.777, -5.34], [-3.777, 5.035, -4.45], [1.261, 5.032, -4.45], [-3.778, 2.522, -4.45], [-1.261, 5.038, -4.452], [-1.257, 2.519, -4.443], [0.0, 5.036, -3.561], [-2.518, 2.518, -3.561], [-2.518, 5.036, -3.561], [0.0, 0.0, -3.561], [0.0, 2.518, -3.561], [0.0, 6.294, -2.67], [-2.518, 3.777, -2.67], [-2.518, 6.294, -2.67], [0.0, 1.259, -2.67], [0.0, 3.777, -2.67], [1.259, 3.777, -1.78], [-1.259, 1.259, -1.78], [-1.259, 3.777, -1.78], [-1.259, 6.294, -1.78], [-3.777, 3.777, -1.78], [1.259, 5.036, -0.89], [-1.259, 2.518, -0.89], [-1.259, 5.036, -0.89], [-3.777, 2.518, -0.89], [1.259, 2.518, -0.89], [-2.518, 5.036, 0.0], [0.0, 0.0, 0.0], [0.0, 2.518, 0.0], [0.0, 5.036, 0.0], [-2.518, 2.518, 0.0], [-2.518, 6.294, 0.89], [0.0, 1.259, 0.89], [0.0, 3.777, 0.89], [-2.518, 1.259, 0.89], [-2.518, 3.777, 0.89], [-1.259, 3.777, 1.78], [-1.259, 6.294, 1.78], [-3.777, 3.777, 1.78], [1.259, 3.777, 1.78], [-1.259, 1.259, 1.78], [-1.259, 5.036, 2.67], [-3.777, 2.518, 2.67], [1.259, 2.518, 2.67], [1.259, 5.036, 2.67], [-1.259, 2.518, 2.67], [0.0, 2.518, 3.561], [0.0, 5.036, 3.561], [-2.518, 2.518, 3.561], [-2.518, 5.036, 3.561], [0.0, 0.0, 3.561], [-0.003, 3.776, 4.45], [0.0, 1.261, 4.449], [-2.52, 3.776, 4.449], [-0.001, 6.292, 4.45], [-2.52, 6.295, 4.449], [-1.263, 3.782, 5.338], [-1.259, 1.257, 5.334], [-3.776, 3.774, 5.342], [1.259, 3.774, 5.337], [-1.262, 6.293, 5.34], [1.258, 5.03, 6.221], [-1.261, 2.521, 6.217], [-3.783, 2.517, 6.232], [-3.773, 5.028, 6.231], [-1.262, 5.042, 6.236], [-0.005, 2.503, 7.093], [0.001, 5.046, 7.102], [-2.519, 2.542, 7.118], [-2.523, 7.532, 7.127], [-2.516, 5.028, 7.157], [-0.007, 3.769, 7.942], [-2.5, 1.319, 7.982], [-0.016, 1.214, 7.986], [-2.535, 6.269, 8.062], [-2.499, 3.785, 8.074], [1.177, 3.759, 8.888], [-1.257, 1.265, 8.892], [-1.174, 3.787, 8.94], [-3.838, 3.772, 8.933], [-1.213, 6.29, 8.93], [0.906, 5.029, 9.7], [-0.786, 5.049, 9.756], [-3.728, 2.51, 9.753], [0.821, 2.508, 9.758], [-0.838, 2.518, 9.771], [1.458, 4.994, 10.926], [-3.496, 2.516, 10.953], [-3.748, 5.026, 11.027], [-1.108, 5.072, 11.083], [-1.237, 2.546, 11.106], [0.4, 5.959, 12.235], [-2.468, 4.078, 12.194], [0.129, 2.964, 12.757], [-3.002, 6.227, 14.233], [-4.526, 3.418, 14.243], [-0.754, 4.913, 14.373], [-1.947, 2.397, 14.38], [-2.634, 4.285, 16.207], [1.261, 5.494, 16.294], [-1.282, 6.781, 16.266], [0.008, 2.996, 16.139], [-0.675, 4.856, 18.061], [-4.391, 3.647, 18.16], [-3.18, 6.096, 18.172], [-1.891, 2.408, 18.053], [-2.433, 4.232, 20.036], [1.226, 5.528, 19.917], [-1.27, 6.76, 19.957], [-0.048, 2.987, 20.072]]}}], "notes_on_the_results": {"notes": ["the search could add or remove atoms at the chemical potentials given, as if from a reservoir, and the interface energy includes what that gained; had the two crystals been their only source, with pure elements left over, the same cells would give −2.96 J/m², or less if those elements reacted in turn"]}, "run_times": ["structure search with the learned potential PET-MAD (146 atoms): 1,664 s on 16 vCPUs (AMD EPYC).", "r²SCAN relaxation in our DFT code (146 atoms): 197 s on 16 vCPUs (AMD EPYC).", "r²SCAN single point in our DFT code (146 atoms): 643 s on 16 vCPUs (AMD EPYC)."]}